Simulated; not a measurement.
{"subject": "Segregation of Th to the coincidence interface of Ir(111) with Si-terminated 3C-SiC(111)", "series": ["Guests at the coincidence interface of Ir(111) with Si-terminated 3C-SiC(111), in which the guest changes", "Th at the interfaces of Ir (fcc), in which the other material or the faces that meet changes"], "method": "Plane-wave PAW r²SCAN in our DFT code, at a cutoff of 570 eV, with no spin–orbit coupling, zero-point energy or entropy. The periodic cell has 144 sites and one guest for every 0.77 nm² of the interface, 9.4 Å from its images. Its size is fixed, and its second interface, whose atoms are held, is 13.2 Å away across the Ir. The learned potential PET-MAD proposed forms at the interface from 19 starts. r²SCAN relaxed 4 of those forms, mostly the likeliest to be lowest. The perfect crystal, in a cell of 108 sites, was searched likewise. The starts had the guest both on sites and in holes, and an atom that it replaces goes to the perfect crystal. A guest beside a vacancy wasn't tried, and a large one may lie lower there. Nor was it tried on the sites of the SiC or inside that, where it may lie lower. Relaxations ran to 0.015 eV/Å, looser than the program's default, on 6 k-points with a Gaussian smearing of 0.25 eV. Each energy is a single point on 31 k-points, at a smearing of 0.15 eV, with a search for lower electronic states, extrapolated to no smearing. In those the program solves a few k-points and interpolates to the rest, which isn't its default, and the search's trials take a coarser mesh. The other cells' meshes are about as dense. The other methods are such single points on r²SCAN's lowest structures, scaled to their own volume of Ir: PBEsol (390 eV, lengths × 0.9959) and RPBE (390 eV, lengths × 1.011). Neighbours are an element's atoms up to 1.25 times as far as its nearest. A segregation energy is a form's energy less that of the guest's lowest form in the perfect crystal, so a negative one means that the interface binds it. Whether the guest would dissolve or precipitate isn't tested.", "known_errors": "In our tests on 6 cases at interfaces, twice the area moved the lowest segregation energy by 0.04 eV on average (8% of the mean size, and at most 0.11 eV), and the change in the work of separation by 0.07 eV on average (8% of the mean size, and at most 0.18 eV). Harder searches on other potentials found a form over 0.05 eV lower, in the bulk or at the interface, in none of 20 random cases, and on the faces in 4 of 20. None of those tests had a compound wire or SiO2. ", "lab_check": "Too few measurements could be compared to pass or fail our segregation energies at interfaces. Against the only one, a loosely measured enthalpy at Al's interface with Al₂O₃, r²SCAN bound the guest too weakly, by 57% of the measured size.", "clean_interface": {"method": "r²SCAN", "surface_cells_of_wire_and_partner": [4, 3], "angle_between_their_shortest_lattice_vectors_deg": 30.0, "wire_strain_percent": 0, "partner_principal_strains_percent": [1.9, 1.9], "wire_thickness_A": 13.2, "partner_thickness_A": 10.3, "wire_atoms_in_a_full_layer": 12, "wire_atoms_added_at_the_interface": 0, "wires_outer_layers": [{"atoms": 12, "spacing_from_the_partners_first_layer_A": 2.29}], "pairs_across_the_interface": {"Ir-C": {"shortest_A": 2.82}, "Ir-Si": {"shortest_A": 2.41, "within_3.02_A": {"pairs_per_nm2": 23.4, "mean_A": 2.69}}}, "work_of_separation_J_m2": 4.42, "work_of_parting_one_layer_within_the_wire_J_m2": 4.22, "found_by": "learned potentials' searches over translations and the number of the wire's atoms, with the lowest forms relaxed in r²SCAN. The orientation and termination were chosen, and the interface was kept sharp."}, "in_the_perfect_crystal": [{"form": "in place of Ir", "r²SCAN": {"site_without_the_guest": {"neighbours": "12 Ir at a mean 2.72 Å", "Voronoi_volume_A3": 14.2}, "guest_to_neighbours_A": {"Ir": [2.81, 2.81, 2.81, 2.81, 2.81, 2.81, 2.81, 2.81, 2.81, 2.81, 2.81, 2.81]}, "guest_Voronoi_volume_A3": 15.7, "largest_move_of_the_host_A": 0.09, "guest_Bader_charge_e": 1.69, "guest_Hirshfeld_moment_muB": 0.0}, "PBEsol": {"guest_Hirshfeld_moment_muB": 0.0}, "RPBE": {"guest_Hirshfeld_moment_muB": 0.0}}], "at_the_interface": [{"form": "in place of Ir, 1.1 Å from the plane (the roomiest site)", "such_places_per_nm2": 3.91, "r²SCAN": {"site_without_the_guest": {"neighbours": "9 Ir at a mean 2.71 Å, 1 C at a mean 2.82 Å and 3 Si at a mean 2.97 Å", "Voronoi_volume_A3": 14.8}, "guest_to_neighbours_A": {"C": [2.58], "Ir": [2.76, 2.76, 2.76, 2.86, 2.86, 2.86, 2.95, 2.96, 2.96], "Si": [2.92, 2.93, 2.93]}, "guest_Voronoi_volume_A3": 16.2, "largest_move_of_the_host_A": 0.14, "guest_Bader_charge_e": 1.73, "guest_Hirshfeld_moment_muB": 0.0, "segregation_energy_eV": -1.76}, "PBEsol": {"guest_Hirshfeld_moment_muB": 0.0}, "RPBE": {"guest_Hirshfeld_moment_muB": 0.0}}, {"form": "in place of Ir, 3.4 Å from the plane (the tightest site)", "such_places_per_nm2": 11.72, "r²SCAN": {"site_without_the_guest": {"neighbours": "12 Ir at a mean 2.71 Å", "Voronoi_volume_A3": 14.2}, "guest_to_neighbours_A": {"Ir": [2.75, 2.78, 2.79, 2.79, 2.8, 2.82, 2.82, 2.83, 2.87, 2.95, 2.96, 2.96]}, "guest_Voronoi_volume_A3": 16.2, "largest_move_of_the_host_A": 0.41, "guest_Bader_charge_e": 1.71, "guest_Hirshfeld_moment_muB": 0.0, "segregation_energy_eV": -0.63}}, {"form": "in place of Ir, 3.4 Å from the plane", "such_places_per_nm2": 3.91, "r²SCAN": {"site_without_the_guest": {"neighbours": "12 Ir at a mean 2.72 Å", "Voronoi_volume_A3": 14.2}, "guest_to_neighbours_A": {"Ir": [2.78, 2.78, 2.78, 2.81, 2.81, 2.81, 2.81, 2.81, 2.81, 2.96, 2.97, 2.97]}, "guest_Voronoi_volume_A3": 16.1, "largest_move_of_the_host_A": 0.25, "guest_Bader_charge_e": 1.7, "guest_Hirshfeld_moment_muB": 0.0, "segregation_energy_eV": -0.61}}, {"form": "in place of Ir, 1.1 Å from the plane", "such_places_per_nm2": 11.72, "r²SCAN": {"site_without_the_guest": {"neighbours": "1 Si at a mean 2.41 Å and 9 Ir at a mean 2.72 Å", "Voronoi_volume_A3": 14.8}, "guest_off_that_site_A": 0.39, "guest_to_neighbours_A": {"Si": [2.75, 3.11, 3.12], "Ir": [2.8, 2.81, 2.81, 2.84, 2.84, 2.88, 3.04, 3.06, 3.06], "C": [3.03, 3.03, 3.65]}, "guest_Voronoi_volume_A3": 17.2, "largest_move_of_the_host_A": 0.67, "guest_Bader_charge_e": 1.71, "guest_Hirshfeld_moment_muB": 0.0, "segregation_energy_eV": -0.44}}], "lowest_form": {"segregation_energy_eV": {"r²SCAN": -1.76, "PBEsol": -1.8, "RPBE": -1.65}, "agreement": "The methods agree on the sign. In r²SCAN, PBEsol and RPBE the interface binds the guest. They span 0.15 eV, or 8% of the largest.", "second_code": "On the same structures and the relaxations' k-points, VASP's r²SCAN differs from our DFT code's by -0.009 eV, or 0.5% of the value."}, "cohesion": {"method": "The cell is parted between its two materials by 13 Å of vacuum, with a dipole correction, and relaxed. The change in the work of separation is the guest's energy on the faces less that in its lowest form at the interface (Rice and Wang's measure), so a positive one strengthens it and a negative one embrittles it. This is ideal brittle parting, with no plasticity, and it matters only as far as the guest gathers there. r²SCAN relaxed 4 of the potential's forms on the faces. The two materials stay joined at the cell's second interface.", "lab_check": "This sort missed its lab check, of the sign of a guest's effect on adhesion. With the guest in the lowest form that counted on either face, r²SCAN (in some cases r²SCAN+rVV10) had the right sign in 12 of 13 cases where it lowers a measured adhesion, and in 6 of 11 where it raises one (3 of 11 before we found values on oxides' faces unsound, and stopped counting them). With the guest kept on the wire's face those were 9 of 13 and 9 of 11. Most of the measurements are loose, and a bare face can be far more reactive than a real one.", "doubts": ["Some of these results are doubtful; see the notes after them."], "with_the_guest_on_the_face_of_the_wire": {"form": "in place of Ir, 0.9 Å beyond the outermost plane of the face of Ir", "r²SCAN": {"site_without_the_guest": {"neighbours": "9 Ir at a mean 2.71 Å"}, "guest_off_that_site_A": 0.92, "guest_to_neighbours_A": {"Ir": [2.92, 2.92, 2.92, 2.92, 2.92, 2.92, 3.41, 3.41, 3.41]}, "largest_move_of_the_host_A": 0.06, "guest_Bader_charge_e": 1.86, "guest_Hirshfeld_moment_muB": 0.0, "change_in_work_function_eV": -1.21, "segregation_energy_eV": -4.37}, "PBEsol": {"guest_Hirshfeld_moment_muB": 0.0}, "RPBE": {"guest_Hirshfeld_moment_muB": 0.0}, "change_in_work_of_separation_eV_per_guest": {"r²SCAN": -2.61, "PBEsol": -2.43, "RPBE": -2.14}}, "with_the_guest_on_the_face_of_the_other_material": {"form": "added, 2.1 Å beyond the outermost plane of the face of SiC", "r²SCAN": {"guest_to_neighbours_A": {"C": [2.71], "Si": [2.74, 2.74, 2.96]}, "largest_move_of_the_host_A": 0.24, "guest_Bader_charge_e": 1.32, "guest_Hirshfeld_moment_muB": 0.12, "change_in_work_function_eV": -2.07}, "PBEsol": {"guest_Hirshfeld_moment_muB": 0.2}, "RPBE": {"guest_Hirshfeld_moment_muB": 0.16}}, "notes_on_the_results": {"doubts": ["In r²SCAN, PBEsol and RPBE, on the faces, the cell without the guest is magnetic, and the guest can change its moments.", "The clean Ir parts more easily within itself, so this isn't where the joint would break, and its own atoms may also gain by staying on the other face."]}}, "structure": {"about": "The lowest form at the interface, relaxed in r²SCAN, in Å, from the guest outwards. The interface is normal to z.", "cell": [[8.156, 4.709, 0.0], [-8.156, 4.709, 0.0], [0.0, 0.0, 23.485]], "atoms": "Th 0.00 0.00 0.00; C 0.00 0.00 2.58; Ir -1.38 -2.37 -0.23; Ir 2.75 -0.01 -0.23; Ir -1.36 2.39 -0.23; Ir -2.84 -0.01 -0.26; Ir 1.44 -2.46 -0.26; Ir 1.41 2.47 -0.26; Si -1.01 -1.74 2.13; Si -1.00 1.74 2.13; Si 2.01 0.00 2.13; Ir 1.38 0.79 -2.49; Ir -1.37 0.80 -2.49; Ir 0.00 -1.59 -2.49; Ir -2.71 -1.57 -2.47; Ir 2.71 -1.56 -2.47; Ir -0.01 3.13 -2.47; Si -3.55 0.00 2.06; Si 1.77 -3.07 2.06; Si 1.77 3.07 2.06; C -2.74 1.58 2.80; C 0.01 -3.16 2.80; C 2.74 1.59 2.80; C -2.74 -1.58 2.80; C 0.01 3.17 2.80; C 2.74 -1.59 2.80; Si 0.00 0.00 4.56; Ir 4.10 2.31 -0.24; Ir 4.11 -2.31 -0.24; Ir -1.36 -3.92 -2.48; Ir 4.08 0.79 -2.48; Ir -4.09 0.80 -2.49; Ir -1.36 -0.77 -4.69; Ir 0.01 1.57 -4.69; Ir 1.36 -0.79 -4.69; Si 4.49 1.64 2.06; Si 4.49 -1.64 2.06; Ir -5.44 0.00 -0.29; Ir 5.44 0.00 -0.28; C -1.80 0.00 5.22; C 0.90 -1.56 5.22; C 0.90 1.56 5.22; Si 0.00 -3.15 4.64; Si -2.73 1.57 4.64; Si 2.73 1.58 4.64; Si -2.73 -1.57 4.65; Si 0.00 3.15 4.65; Si 2.73 -1.58 4.65; Ir 0.00 -3.16 -4.70; Ir -2.74 1.58 -4.70; Ir 2.74 1.58 -4.70; C 5.44 0.00 2.59; C -5.44 0.00 2.60; Ir -5.42 -1.56 -2.49; Ir 5.44 -1.57 -2.48; Ir -2.70 -3.14 -4.70; Ir 4.07 -0.77 -4.70; Ir -1.37 3.91 -4.70; Ir -4.07 -0.78 -4.70; Ir 1.36 3.92 -4.70; Ir 2.72 -3.13 -4.70; C -1.82 -3.15 5.23; C 3.64 0.00 5.23; C -1.82 3.15 5.23; Ir 0.00 0.00 -6.87; Si 5.44 0.00 4.57; C -4.53 1.56 5.24; Si -5.44 0.00 4.57; C -4.54 -1.56 5.24; Ir -6.80 0.77 -2.49; Si 0.90 1.56 7.11; Si 0.90 -1.56 7.11; Si -1.80 0.00 7.11; Ir 2.72 0.00 -6.92; Ir -1.36 -2.35 -6.92; Ir -2.72 0.00 -6.92; Ir 1.36 2.35 -6.92; Ir -1.36 2.36 -6.92; Ir 1.36 -2.35 -6.92; Si 7.33 0.00 2.06; C 1.81 -0.01 7.72; C -0.90 1.57 7.72; C -0.91 -1.56 7.72; Si 3.63 0.00 7.11; Si -1.81 -3.15 7.11; Si -1.82 3.15 7.11; Ir 8.11 0.01 -0.24; Ir -4.08 -2.35 -6.91; Ir -4.08 2.35 -6.91; C 1.81 3.15 7.72; C 1.82 -3.14 7.72; C -3.63 -0.01 7.72; Si -4.53 1.56 7.12; Si -4.54 -1.56 7.12; Ir 5.44 0.00 -6.89; Ir -5.44 0.00 -6.89; C -7.24 0.00 5.24; C 4.53 -1.56 7.72; C 4.54 1.57 7.72; Ir -1.35 0.78 -9.10; Ir -0.01 -1.56 -9.10; Ir 1.35 0.77 -9.10; Ir 0.00 3.14 -9.16; Ir 2.72 -1.57 -9.16; Ir -2.72 -1.57 -9.16; Si -0.92 1.57 9.62; Si 1.82 0.01 9.62; Si -0.90 -1.58 9.62; Ir -4.09 0.78 -9.10; Ir 4.09 0.78 -9.10; Si -7.24 0.00 7.12; C 0.00 0.00 10.25; Si 1.82 3.13 9.62; Si 1.80 -3.14 9.62; Si -3.62 0.01 9.62; C 7.25 -0.01 7.72; C 2.72 1.57 10.13; C 0.00 -3.14 10.13; C -2.72 1.57 10.13; Ir -8.15 0.00 -6.91; C 0.00 3.14 10.22; C 2.72 -1.57 10.22; C -2.72 -1.57 10.22; Ir 5.43 -1.56 -9.10; Ir -5.44 -1.56 -9.10; Si 4.52 1.57 9.62; Si 4.54 -1.58 9.62; Ir -6.79 0.78 -9.10; Ir 6.79 0.77 -9.10; Ir -0.01 1.58 -11.31; Ir 1.38 -0.78 -11.31; Ir -1.37 -0.80 -11.31; C 5.44 0.00 10.25; C -5.44 0.00 10.25; Ir 2.72 1.57 -11.27; Ir 0.00 -3.14 -11.27; Ir -2.72 1.57 -11.27; Ir 2.71 -3.13 -11.31; Ir 1.35 3.91 -11.31; Ir -4.06 -0.78 -11.31; Ir -1.34 3.93 -11.31; Ir 4.07 -0.80 -11.31; Ir -2.73 -3.13 -11.31; Si 7.26 0.01 9.62"}, "run_times": ["relaxations with the learned potential PET-MAD, which propose the guest's sites, 3 runs (108 to 144 atoms): 124 to 489 s each on 16 vCPUs (AMD EPYC, Intel Xeon).", "r²SCAN relaxation in our DFT code, 11 runs (108 to 144 atoms): 135 to 998 s each on 8 vCPUs (AMD EPYC, Intel Xeon).", "r²SCAN single point, with a search for lower electronic states, in our DFT code, 6 runs (108 to 144 atoms): 302 to 1,614 s each on 16 vCPUs (AMD EPYC).", "PBEsol stresses of the perfect crystal, for its lattice, in our DFT code (1 atoms): 5 s on 16 vCPUs (AMD EPYC).", "PBEsol single point, with a search for lower electronic states, in our DFT code (108 atoms): 158 s on 16 vCPUs (AMD EPYC).", "PBEsol single point, with a search for lower electronic states, in our DFT code, 5 runs (108 to 144 atoms): 19 to 70 s each on one H200.", "RPBE stresses of the perfect crystal, for its lattice, in our DFT code (1 atoms): 5 s on 16 vCPUs (AMD EPYC).", "RPBE single point, with a search for lower electronic states, in our DFT code (108 atoms): 187 s on 16 vCPUs (AMD EPYC).", "RPBE single point, with a search for lower electronic states, in our DFT code, 5 runs (108 to 144 atoms): 21 to 59 s each on one H200.", "r²SCAN single point, with a search for lower electronic states, in our DFT code, 3 runs (144 atoms): 50 to 105 s each on one H200.", "r²SCAN relaxation in our DFT code, 3 runs (144 to 145 atoms): 884 to 5,342 s each on 16 vCPUs (AMD EPYC, Intel Xeon).", "r²SCAN relaxation in our DFT code, 2 runs (144 atoms): 35 to 67 s each on one H200.", "r²SCAN relaxation in our DFT code, in which at least one calculation stopped for want of memory: 893 s on 16 vCPUs (AMD EPYC).", "r²SCAN relaxation in our DFT code (145 atoms): 35 s on one H100.", "r²SCAN single point, with a search for lower electronic states, in our DFT code (145 atoms): 1,217 s on 32 vCPUs (Intel Xeon).", "PBEsol single point, with a search for lower electronic states, in our DFT code (145 atoms): 75 s on one H100.", "RPBE single point, with a search for lower electronic states, in our DFT code (145 atoms): 73 s on one H100."]}